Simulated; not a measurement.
{"formula": "Ba4B2ON4", "space_group": "Cmce", "property": "self-trapping of a carrier as a small polaron", "of": {"carrier": "electron"}, "method": {"name": "r²SCAN supercell at one k-point, searched from several distortions in PBEsol, with the carrier's self-interaction avoided by taking its energy from an orbital of the distorted, neutral cell and its forces from a run with a twentieth of it, and corrected for the cell's size", "program": "VASP 6.6.1, with our DFT code for the permittivities, and pydefect 0.10.1 for the correction", "known_error": "In 34 cases in oxides and halides, of which only three were free holes, it agreed with measurement on whether a carrier traps itself."}, "notes": ["The remaining notes are on the crystal's structure and ground state.", "The gap in r²SCAN is typically 20 to 30% too narrow, by our tests."], "values": {"trapping_energy_eV": null}, "structure": {"cell": {"a": 15.813, "b": 7.295, "c": 7.323}, "sites": [["Ba", "8d", 0.1741, 0, 0], ["Ba", "8f", 0, 0.1936, 0.3065], ["B", "8d", 0.3623, 0, 0], ["O", "4a", 0, 0, 0], ["N", "16g", 0.1342, 0.13, 0.6289]], "relaxed_in": "r²SCAN", "starting_structure": "a measured one from the Crystallography Open Database"}, "ground_state": {"method": "r²SCAN", "program": "our DFT code", "energy_above_hull_meV_per_atom": 0, "magnetic_order": "none"}, "notes_on_the_results": {"notes": ["The supercell has 66 atoms, and its images lie 10.3 Å apart. In that cell, at one mean-value k-point, away from Γ, VASP relaxed three starting distortions with PBEsol, and then with r²SCAN the three lowest that stayed localised. In r²SCAN, at that k-point, the undistorted cell's lowest empty orbital is 82% on Ba, 10% on N and 6% on B, counting only what lies within spheres about the atoms, which would miss much of it if it is s-like. The electron's level is the energy of the lowest empty orbital of the distorted, neutral cell.", "Self-trapping energy: not settled, since not every starting structure's relaxation finished, and one that didn't might have led to the lowest state. Another starting structure left the electron on and around one Ba (one with 6 N and 2 O neighbours), where it gains 0.18 eV over a free one at the conduction-band bottom, so by this method the trapping energy is at least that.", "In that state its level lies 0.78 eV below the conduction-band bottom. These numbers, and the structure below, are only for information and may be wrong.", "24% of its orbital is on one Ba, with 45% in all on three more Ba nearby. The first Ba's 2 bonds to O, of 2.65 Å, shorten by 0.01 Å, and its 6 bonds to N, of 2.82 to 3.20 Å, lengthen by 0.11 Å.", "These energies already include pydefect's correction for the cell's small size, mostly for the ions' polarisation beyond it. It lowers the electron's energy by 0.29 eV and deepens its level by 0.59 eV, but those parts depend on the supercell. The correction uses a high-frequency permittivity of 4.1 to 4.3 by axis, and a static permittivity of 16.3 to 18.0 by axis."]}, "run_times": {"this_property": ["Our DFT code, r²SCAN single point (22 atoms, 36 k-points): 8 s on 4 vCPUs (AMD EPYC).", "Our DFT code, r²SCAN DFPT Γ-point phonons, permittivity and Born charges with their ground state (22 atoms, 36 k-points, further k-points of its own for the field's response): 55 s on 16 vCPUs (AMD EPYC).", "pydefect, finite-size charge corrections, 8 runs: 3 to 7 s each on 4 vCPUs (AMD EPYC), summing to 39 s."]}}